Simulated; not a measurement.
{"formula": "Cd2Sn2SbAs3", "space_group": "C2", "property": "vacancy", "of": {"defect": "Cd vacancy", "charge": 0}, "method": {"name": "r²SCAN+rVV10 supercell, relaxed in a fixed cell", "program": "dft", "known_error": "In 25 pure metals the vacancy's energy was 0.3 eV from the measured one on average and up to 1.1 eV off; no alloy or metallic compound was checked, and of magnetic compounds only two oxides, whose O vacancies were 0.3 and 0.9 eV too high."}, "notes": ["The values leave out spin–orbit coupling."], "caution": "The crystal's structure or ground state is in some doubt; see the notes after the results.", "structure": {"cell": {"a": 13.642, "b": 6.202, "c": 6.239, "beta": 116.67}, "sites": [["Cd", "4c", 0.1316, 0, 0.8689], ["Sn", "4c", 0.1278, 0.4765, 0.3875], ["Sb", "2a", 0, 0.7406, 0], ["As", "2b", 0, 0.2362, 0.5], ["As", "4c", 0.2498, 0.7349, 0.7432]], "relaxed_in": "r²SCAN+rVV10", "starting_structure": "a calculated one from the Open Quantum Materials Database"}, "values": {"formation_energy_with_its_atom_put_in_its_element_eV": null, "element_as": null, "change_of_net_moment_muB": null}, "ground_state": {"method": "r²SCAN+rVV10", "program": "dft", "energy_above_hull_meV_per_atom": 11, "magnetic_order": "none"}, "notes_on_the_results": {"notes": ["Its energy isn't settled. It seems to shift the Fermi level of so small a supercell, which can make its energy far too high. In a supercell of 48 atoms that repeats every 11.6 Å, the calculation gave 2.07 eV for the vacancy, against hcp Cd (space group P6_3/mmc). A lone vacancy's energy in this crystal may be very different, so nothing here counts as a value. A learned potential (PET-OMat) gave DFT its first guess.", "The remaining notes are on the crystal's structure and ground state.", "The ground state's bands, in r²SCAN+rVV10, touch or overlap only slightly, and that functional can close a real gap."]}, "run_times": {"this_property": ["The learned potential PET-OMat, relaxations of a supercell with a vacancy (47 atoms, 1 defect position): 55 s on 16 vCPUs (AMD EPYC).", "r²SCAN+rVV10 relaxation in a fixed cell, 3 runs (18 k-points): from 93 s (47 atoms, 6 steps) to 2.1 min (48 atoms, 5 steps) on 16 vCPUs (AMD EPYC), summing to 5.5 min.", "r²SCAN+rVV10 single point, 3 runs: from 22 s (8 atoms, 750 k-points) to 3.8 min (47 atoms, 5×5×5 k-mesh) on 16 vCPUs (AMD EPYC), summing to 5.0 min.", "r²SCAN+rVV10 single point (8 atoms, 108 k-points): 25 s on 4 vCPUs (AMD EPYC).", "Together these used 3.1 vCPU-hours.", "Its runs, timed or not, include those on the perfect crystal, but not any shared ones behind its element's energy."]}}